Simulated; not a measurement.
{"formula": "CuV2S4", "space_group": "Fd-3m", "property": "relaxed structure and ground state", "method": {"name": "r²SCANh", "program": "dft", "in_general": "The crystal is relaxed with density functional theory in a plane-wave PAW code, using r²SCANh, a hybrid of r²SCAN with a tenth of exact exchange, with spin. DFT starts from a learned potential's guess (PET-MAD or PET-OMat) where that lies near the starting structure, and from the starting structure too where the guess goes far. A few collinear magnetic orders are tried wherever a moment survives, and the relaxation keeps the starting symmetry unless such an order lowers it. All this is at 0 K, for perfectly ordered crystals, without zero-point energy, spin–orbit coupling, a Hubbard U or long-range dispersion forces. Here r²SCAN relaxes each crystal first and searches its magnetic orders. r²SCANh then relaxes it again on a coarser k-mesh, and its energy is corrected to the usual mesh by the change that r²SCAN shows between the two. That leaves an error of about 2 meV per atom in an insulator, and up to 20 in a metal. Where both functionals give a crystal no moments and a gap of over 0.15 eV, and r²SCAN shows that the coarser mesh displaces its structure, that is corrected in the same way."}, "notes": ["r²SCANh began from r²SCAN's result, and ran on a coarser k-mesh. Its energy is corrected to the usual mesh by the change that r²SCAN shows between the two, which in a metal leaves it uncertain by 5 to 20 meV per atom."], "structure": {"origin_choice": 2, "cell": {"a": 9.887}, "sites": [["Cu", "8a", 0.125, 0.125, 0.125], ["V", "16d", 0.5, 0.5, 0.5], ["S", "32e", 0.2561, 0.2561, 0.2561]], "relaxed_in": "r²SCANh", "starting_structure": "a calculated one from the Materials Project", "before_relaxation": {"space_group": "Fd-3m", "origin_choice": 2, "cell": {"a": 9.872}, "sites": [["Cu", "8a", 0.125, 0.125, 0.125], ["V", "16d", 0.5, 0.5, 0.5], ["S", "32e", 0.2561, 0.2561, 0.2561]]}}, "values": {"volume_Å3_per_atom": 17.26, "density_g_per_cm3": 4.04, "band_gap_eV": 0.0, "magnetic_order": "ferromagnetic", "net_spin_moment_μB_per_formula_unit": 3.02, "largest_atomic_spin_moment_μB": 1.64}, "notes_on_the_results": {"notes": ["Relaxed CuV₂S₄: space group Fd-3m, 14 atoms in the primitive cell, 17.26 Å³ per atom, 4.04 g/cm³", "Neighbours: Cu has 4 S at 2.24 Å [CuS₄ tetrahedron]. V has 6 S at 2.41 Å [VS₆ octahedron]. S has 1 Cu at 2.24 Å and 3 V at 2.41 Å. The shortest V–V distance is 3.50 Å.", "Formation energy: −1.078 eV per atom, from fcc Cu (space group Fm-3m), bcc V (space group Im-3m) and orthorhombic S₈ (space group Fddd).", "Magnetism: undecided, since r²SCANh can't rank its best parallel and opposed orders. The results here are for the one that is ferromagnetic, with a net moment of 3.02 μB per formula unit (μ₀M = 0.291 T). The moments within atomic spheres, whose radii are about 0.4 of each atom's shortest bond and so grow with it, are Cu −0.13; V 1.63 and 1.30; S −0.10 μB. r²SCAN searched the magnetic orders from six collinear starts, and its best with opposed spins was then relaxed in r²SCANh too. In r²SCANh that lies 25 meV per V above parallel spins, give or take 70 on these k-meshes, which is too little to rank them. In r²SCAN itself, the best order with opposed spins lies 12.9 meV per V above parallel spins.", "The d or f electrons can settle in several states. Started from orbitals that a U had ordered, they end 7 meV per atom lower than from the usual start, before r²SCANh moves any atom, and that state is given. The U itself isn't in the result. In a metal so small a difference may come from the coarse k-mesh, so the other state may be the lower.", "This state strains the crystal by up to 0.3% and shifts atoms by up to 0.02 Å, which is averaged out in the structure above.", "r²SCAN had relaxed the crystal to 17.10 Å³ per atom.", "Band gap (r²SCANh): none, so it is a metal."]}, "run_times": {"this_calculation": ["r²SCAN single point, 8 runs (14 atoms): from 6 s (5×5×5 k-mesh, light settings) to 33 s (4×4×4 k-mesh, spin-polarised) on 4 vCPUs, summing to 2.1 min.", "r²SCAN single point, 6 runs (spin-polarised): from 18 s to 40 s (both of those: 14 atoms, 7×7×7 k-mesh) on 16 vCPUs, summing to 2.9 min.", "r²SCAN relaxation, 2 runs (14 atoms, 6×6×6 k-mesh, spin-polarised, 5 steps): 16 to 28 s each on 16 vCPUs.", "r²SCAN+U single point (14 atoms, 4×4×4 k-mesh, spin-polarised): 33 s on 4 vCPUs (Intel Xeon).", "r²SCAN+U search for the lowest filling of the orbitals, 2 runs (14 atoms, 16 k-points, spin-polarised, light settings): 33 s to 2.9 min each on 4 vCPUs (Intel Xeon).", "r²SCAN+U single point, 15 runs (14 atoms): from 12 s (5×5×5 k-mesh, light settings) to 2.9 min (7×7×7 k-mesh, spin-polarised) on 4 vCPUs (Intel Xeon), summing to 15 min.", "r²SCAN+U single point, 4 runs (28 atoms, spin-polarised): from 35 s (64 k-points, light settings) to 8.6 min (216 k-points) on 16 vCPUs (AMD EPYC), summing to 15 min.", "r²SCANh single point, 4 runs (14 atoms, 4×4×4 k-mesh, spin-polarised): 4.1 to 15 min each on 16 vCPUs, summing to 42 min.", "PBEsol+U single point (14 atoms, 16 k-points, spin-polarised): 12 s on 4 vCPUs (Intel Xeon).", "PBEsol+U search for the lowest filling of the orbitals, 2 runs (14 atoms, 16 k-points, spin-polarised, light settings): 2.3 to 8.2 min each on 4 vCPUs (Intel Xeon).", "PBEsol+U single point, 9 runs (14 atoms, 16 k-points, spin-polarised): 10 to 26 s each on 4 vCPUs (Intel Xeon), summing to 2.4 min.", "r²SCANh relaxation, 2 runs (14 atoms, 4×4×4 k-mesh, spin-polarised, 4 steps): 13 to 20 min each on 16 vCPUs (AMD EPYC).", "Together these used 27 vCPU-hours."]}}